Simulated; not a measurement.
{"formula": "CsNaCeF6", "space_group": "P-31c", "property": "refractive index and optical absorption", "method": {"name": "r²SCAN by independent particles, moved to HSE06's gap, without excitons, local fields, phonons or spin–orbit coupling", "program": "dft", "known_error": "In our tests on 54 crystals with direct gaps over 1.2 eV, it missed the refractive index measured below the gap by 3% on average, while Abbe numbers were about a quarter too high, and absorption near the edge was often only half the measured."}, "notes": ["r²SCAN misplaces the f levels of Ce, so the transitions from or to them are unreliable.", "The onsets share the error of HSE06's gap. In our three tests on gaps that end in an empty f level, HSE06 without spin–orbit coupling lay 0 to 1.1 eV above the measured optical gap.", "Coordinates of k are in the reciprocal axes of the conventional cell.", "The remaining notes are on the crystal's structure and ground state.", "The gap of a halide in r²SCAN is typically 25 to 35% too narrow, by our tests."], "caution": "Some of these results are doubtful; see the notes after them.", "structure": {"cell": {"a": 6.063, "c": 12.591}, "sites": [["Cs", "2b", 0, 0, 0], ["Na", "2c", "1/3", "2/3", 0.25], ["Ce", "2d", "2/3", "1/3", 0.25], ["F", "12i", 0.017, 0.3901, 0.6553]], "relaxed_in": "r²SCAN", "starting_structure": "a calculated one from the Alexandria database"}, "values": {"refractive_index_at_long_wavelengths": 1.43, "electronic_permittivity": 2.03, "refractive_index_at_589_nm": 1.44, "refractive_index_at_589_nm_by_polarisation": {"across c": 1.44, "along c": 1.43}, "birefringence_at_long_wavelengths": 0.015, "birefringence_at_589_nm": 0.016, "abbe_number": 48, "onset_of_direct_absorption_at_1_per_μm_eV": 5.74, "onset_above_band_gap_eV": 0.26, "onset_of_direct_absorption_at_10_per_μm_eV": 6.0, "direct_absorption_at_589_nm_per_μm": 0, "efficiency_of_an_ideal_solar_cell_0.5_μm_thick_by_direct_absorption_percent": 0.0}, "ground_state": {"method": "r²SCAN", "program": "dft", "energy_above_hull_meV_per_atom": 48, "magnetic_order": "none"}, "notes_on_the_results": {"notes": ["Every transition is moved up by 1.94 eV, which makes the least direct gap 5.48 eV, as in HSE06. That is also its band gap.", "The transition across r²SCAN's least direct gap, at a point near k = (0.34, 0.32, 0.09), is forbidden or nearly so: its Kane energy 2|p|²/m is under 0.01 eV. No transition at that point up to 3.0 eV higher has a mean Kane energy of 1 eV.", "The polarisations' onsets lie close together: their spread, from where one reaches 1 per μm to where all do, is 0.02 eV.", "Up to 12 eV, the mean ε₂, smoothed by 0.1 eV, has peaks of 1.3 at 6.1 eV, 2.2 at 7.1 eV and 2.4 at 8.0 eV.", "Spin–orbit coupling, which is left out, narrows the least direct gap by 0.14 eV, and may move the onsets by as much."]}, "run_times": {"this_property": ["HSE06 single point with band energies (18 atoms, 18 k-points, bands at 3 k-points): 2.0 min on 16 vCPUs (Intel Xeon).", "r²SCAN single point with independent-particle optics (18 atoms, 48 k-points, 171 bands, k·p interpolation between the k-points): 86 s on 4 vCPUs (Intel Xeon).", "r²SCAN single point with independent-particle optics (18 atoms, 48 k-points, 1 k-point for the optics, 63 empty bands): 35 s on 4 vCPUs (Intel Xeon).", "Together these used 41 vCPU-minutes."]}}